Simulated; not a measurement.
{"material": "MgLa on 6H-SiC(000-1)", "family": "contacts to silicon carbide", "design": {"semiconductor": "6H-SiC", "face": "(000-1)", "contact": "MgLa"}, "name": "MgLa on 6H-SiC(000-1)", "semiconductor": "6H-SiC", "semiconductor_face": "(000-1)", "contact": "MgLa", "contact_structure": "relaxed from COD 1523871", "contact_space_group": "Pm-3m", "spin": "none, so any magnetic order is left out", "terminating_element": null, "segregated_element": null, "method": "Periodic cells of alternating semiconductor and contact, each with two interfaces and its own orientation of the contact, which takes the strain. The learned potential PET-MAD chose each cell's endings and arrangement. Our DFT code then relaxed all but the semiconductor's middle in r²SCAN (PAW, 480 eV). A barrier joins r²SCAN's Fermi level to the bulk's HSE06 band edges through the electrostatic potential in that middle, with spin–orbit coupling in the valence edge. It is the named face's, and the interface energy is the mean of that face's and the opposite one's. The interface energy is against the bulk semiconductor and the strained contact, whose strain energy is the learned potential's, at the chemical potentials given, which are in the middle of any range that is left free, and against the pure element for any added atoms. That with no reservoir has each cell at the potentials that favour it least, of those that the two crystals allow. A relaxation has settled once its forces are under 0.12 eV/Å and the next step promises under 0.03 eV, or once they are under 0.35 eV/Å and two steps have gained under 0.03 eV.", "check_against_measurements": {"summary": "This method failed its comparison with measurements on such contacts. Against 8 published barriers of cleanly laid or reacted contacts on bare 6H-SiC, it was 0.39 eV off (root mean square), and 0.18 eV too high on average. Seven more, on oxygen-covered 3C-SiC, were 0.71 eV too low. Over all 15, the difference between two contacts was 0.51 eV off, which is worse than the 0.41 eV of predicting none, and had the right sign in only 12 of 23 pairs that differ by 0.2 eV or more. Most compounds, and interface energies, are unchecked. The calculated gaps are 0.11 to 0.14 eV under the measured ones in Hara's thesis (Kyoto University). So these values are this method's, and aren't known to be a real contact's.", "properties": {}}, "notes": ["on this polar face the barrier is rough, as the potential's slope in the semiconductor's middle is followed in a straight line to the face", "every interface is clean and at 0 K; the search lets the outer 3 to 4 Å of each crystal mix, which for a reactive metal can take up most or all of the contact, as that may be only 11 Å thick", "the search is short and can miss the lowest arrangement, and the barriers have no image lowering or band bending", "the k-mesh is shifted to leave out the zone's centre, so states at a band's very edge aren't sampled; a negative barrier means that the Fermi level lies in the band, and its size is rough", "VASP supplied the band edges' small steps from the k-mesh to the true extrema, and the spin–orbit shift", "the search could add or remove outer atoms, so the element that meets the contact needn't be the one that usually ends this face"], "caution": "Some of these results are doubtful; see the notes after them.", "electron_barrier_eV": 1.68, "hole_barrier_eV": 1.23, "hse06_band_gap_eV": 2.91, "interface_energy_J_per_m2": 1.08, "interface_energy_with_no_reservoir_J_per_m2": 1.2, "values_are": "means over the cells", "cells_without_a_result": 0, "barrier_standard_error_eV": 0.19, "barrier_standard_error_is": "from the 0.27 eV by which such a contact's cells usually scatter", "chemical_potentials_against_the_elements_eV": {"Si": -0.36, "C": -0.36, "Mg": -0.13, "La": -0.13}, "cells": [{"contact_face": "(110)", "contact_strains_percent": [3.1, -5.3], "area_angstrom2": 65.6, "formula": "C73La15Mg14Si74", "electron_barrier_eV": 1.66, "hole_barrier_eV": 1.25, "interface_energy_J_per_m2": 0.91, "rough_electron_barrier_at_the_opposite_face_eV": 1.03, "k_mesh": [6, 2, 1], "largest_force_eV_per_angstrom": 0.052, "relaxation_settled": true, "thickest_mixed_layer_angstrom": 2.2, "contact_atoms": 29, "contact_atoms_over_3.6_angstrom_from_the_semiconductors": 13, "structure_from_the_learned_potential": {"lattice_angstrom": [[4.615, 2.664, 0.0], [-6.153, 10.658, 0.0], [-0.438, 3.832, 36.687]], "species": ["Mg", "La", "Mg", "Mg", "La", "La", "La", "La", "La", "Mg", "Si", "Mg", "C", "Si", "Si", "Si", "Si", "Si", "Si", "Si", "Si", "C", "C", "C", "C", "C", "C", "C", "C", "Si", "Si", "Si", "Si", "Si", "Si", "Si", "Si", "C", "C", "C", "C", "C", "C", "C", "C", "Si", "Si", "Si", "Si", "Si", "Si", "Si", "Si", "C", "C", "C", "C", "C", "C", "C", "C", "Si", "Si", "Si", "Si", "Si", "Si", "Si", "Si", "C", "C", "C", "C", "C", "C", "C", "C", "Si", "Si", "Si", "Si", "Si", "Si", "Si", "Si", "C", "C", "C", "C", "C", "C", "C", "C", "Si", "Si", "Si", "Si", "Si", "Si", "Si", "Si", "C", "C", "C", "C", "C", "C", "C", "C", "Si", "Si", "Si", "Si", "Si", "Si", "Si", "Si", "C", "C", "C", "C", "C", "C", "C", "C", "Si", "Si", "Si", "Si", "Si", "Si", "Si", "Si", "C", "C", "C", "C", "C", "C", "C", "C", "Si", "Si", "Si", "Si", "Si", "Si", "Si", "Si", "C", "C", "C", "C", "C", "C", "C", "C", "Mg", "Mg", "Mg", "La", "La", "La", "Si", "La", "Mg", "La", "Mg", "Mg", "La", "Mg", "Mg", "Mg", "La", "La", "La"], "cartesian_positions_angstrom": [[2.529, 4.326, -15.962], [-2.84, 8.372, -15.679], [0.497, 7.812, -15.739], [-1.658, 11.628, -15.694], [1.155, 1.438, -15.396], [-0.796, 4.654, -15.277], [1.476, 5.996, -12.92], [-0.262, 9.775, -12.937], [3.653, 2.941, -12.87], [-3.529, 10.327, -12.777], [0.234, 3.068, -12.692], [-1.67, 6.631, -12.724], [-0.925, 4.55, -12.359], [-1.397, 4.496, -10.514], [-0.016, 7.184, -10.483], [1.576, 4.352, -10.4], [-3.079, 7.143, -10.393], [-4.688, 9.735, -10.367], [0.041, 1.834, -10.352], [-3.091, 12.332, -10.327], [-1.64, 9.792, -10.335], [1.59, 6.232, -9.956], [3.126, 3.52, -9.796], [-0.024, 8.924, -9.798], [-1.519, 6.238, -9.802], [-4.649, 11.525, -9.717], [0.027, 3.578, -9.706], [-3.131, 8.882, -9.701], [-1.564, 11.525, -9.662], [1.552, 6.225, -7.962], [-1.527, 6.23, -7.904], [-0.008, 8.896, -7.886], [3.092, 3.542, -7.872], [0.01, 3.565, -7.849], [-4.625, 11.537, -7.832], [-3.096, 8.88, -7.832], [-1.547, 11.538, -7.803], [-3.07, 5.328, -7.306], [3.072, 5.333, -7.284], [0.019, 5.352, -7.284], [-1.537, 7.996, -7.262], [1.547, 2.667, -7.248], [4.609, 2.664, -7.218], [-3.09, 10.653, -7.216], [-0.005, 10.647, -7.217], [-4.614, 7.985, -5.332], [-3.081, 10.656, -5.33], [-3.072, 5.324, -5.377], [-1.533, 7.99, -5.356], [-1.544, 2.669, -5.366], [0.009, 5.341, -5.37], [-0.004, 0.005, -5.33], [1.542, 2.67, -5.348], [-1.538, 11.546, -4.712], [1.536, 0.894, -4.712], [0.006, 8.872, -4.725], [-3.073, 8.876, -4.716], [1.541, 6.221, -4.731], [-1.537, 6.213, -4.736], [3.074, 3.561, -4.719], [-0.003, 3.559, -4.738], [-1.538, 11.546, -2.831], [1.538, 0.888, -2.831], [0.0, 8.882, -2.831], [-3.077, 8.882, -2.831], [1.538, 6.217, -2.831], [-1.538, 6.217, -2.831], [3.077, 3.553, -2.831], [0.0, 3.553, -2.831], [-3.077, 12.434, -2.204], [0.0, 1.776, -2.204], [-1.538, 9.77, -2.204], [-4.615, 9.77, -2.204], [0.0, 7.105, -2.204], [-3.077, 7.105, -2.204], [1.538, 4.441, -2.204], [-1.538, 4.441, -2.204], [-3.077, 12.434, -0.317], [0.0, 1.776, -0.317], [-1.538, 9.77, -0.317], [-4.615, 9.77, -0.317], [0.0, 7.105, -0.317], [-3.077, 7.105, -0.317], [1.538, 4.441, -0.317], [-1.538, 4.441, -0.317], [-4.615, 7.993, 0.307], [-3.077, 10.658, 0.307], [-3.077, 5.329, 0.307], [-1.538, 7.993, 0.307], [-1.538, 2.664, 0.307], [0.0, 5.329, 0.307], [0.0, 0.0, 0.307], [1.538, 2.664, 0.307], [-4.615, 7.993, 2.2], [-3.077, 10.658, 2.2], [-3.077, 5.329, 2.2], [-1.538, 7.993, 2.2], [-1.538, 2.664, 2.2], [0.0, 5.329, 2.2], [0.0, 0.0, 2.2], [1.538, 2.664, 2.2], [-3.077, 12.434, 2.831], [0.0, 1.776, 2.831], [-1.538, 9.77, 2.831], [-4.615, 9.77, 2.831], [0.0, 7.105, 2.831], [-3.077, 7.105, 2.831], [1.538, 4.441, 2.831], [-1.538, 4.441, 2.831], [-3.077, 12.433, 4.716], [-0.002, 1.778, 4.719], [-1.535, 9.766, 4.719], [-4.612, 9.767, 4.717], [0.001, 7.101, 4.728], [-3.074, 7.1, 4.723], [1.533, 4.442, 4.725], [-1.542, 4.438, 4.728], [-1.536, 11.542, 5.335], [1.537, 0.887, 5.333], [0.004, 8.876, 5.354], [-3.071, 8.876, 5.342], [1.536, 6.217, 5.368], [-1.538, 6.212, 5.359], [3.072, 3.555, 5.337], [-0.005, 3.553, 5.355], [-1.542, 11.538, 7.221], [1.534, 0.89, 7.219], [3.063, 3.553, 7.223], [-3.068, 8.878, 7.231], [0.012, 8.876, 7.246], [-1.533, 6.209, 7.255], [-0.003, 3.551, 7.252], [1.537, 6.218, 7.272], [4.601, 2.662, 7.81], [-3.083, 10.654, 7.829], [-4.607, 7.988, 7.84], [1.536, 2.662, 7.845], [-1.527, 7.984, 7.865], [3.075, 5.323, 7.877], [-0.003, 5.325, 7.891], [-3.069, 5.336, 7.903], [4.572, 2.659, 9.694], [-4.601, 8.041, 9.73], [-3.127, 10.692, 9.73], [-1.532, 7.981, 9.758], [1.525, 2.622, 9.755], [3.083, 5.279, 9.789], [0.032, 5.301, 9.805], [-3.055, 5.343, 9.825], [1.49, 0.865, 10.339], [-1.54, 11.555, 10.337], [-3.064, 8.896, 10.373], [3.063, 3.514, 10.431], [-0.006, 8.907, 10.451], [0.028, 3.531, 10.421], [1.544, 6.226, 10.442], [-1.515, 6.219, 10.499], [-1.662, 9.906, 11.709], [-0.007, 6.991, 12.062], [1.815, 3.437, 12.327], [-5.546, 10.588, 12.516], [-1.416, 3.943, 12.49], [-3.234, 7.361, 12.588], [-2.696, 10.466, 13.91], [0.851, 5.203, 15.41], [-0.432, 2.058, 15.195], [-1.071, 8.603, 15.47], [-4.505, 9.158, 15.541], [-2.422, 5.594, 15.389], [2.778, 1.766, 15.863], [-0.211, 6.829, 18.412], [-2.214, 10.292, 18.432], [1.717, 3.526, 18.548], [-3.535, 7.248, 18.192], [0.505, 0.27, 18.331], [-1.493, 3.751, 18.028]]}, "structure_relaxed_in_r2scan": {"lattice_angstrom": [[4.615, 2.664, 0.0], [-6.153, 10.658, 0.0], [-0.456, 3.82, 36.733]], "species": ["Mg", "La", "Mg", "Mg", "La", "La", "La", "La", "La", "Mg", "Si", "Mg", "C", "Si", "Si", "Si", "Si", "Si", "Si", "Si", "Si", "C", "C", "C", "C", "C", "C", "C", "C", "Si", "Si", "Si", "Si", "Si", "Si", "Si", "Si", "C", "C", "C", "C", "C", "C", "C", "C", "Si", "Si", "Si", "Si", "Si", "Si", "Si", "Si", "C", "C", "C", "C", "C", "C", "C", "C", "Si", "Si", "Si", "Si", "Si", "Si", "Si", "Si", "C", "C", "C", "C", "C", "C", "C", "C", "Si", "Si", "Si", "Si", "Si", "Si", "Si", "Si", "C", "C", "C", "C", "C", "C", "C", "C", "Si", "Si", "Si", "Si", "Si", "Si", "Si", "Si", "C", "C", "C", "C", "C", "C", "C", "C", "Si", "Si", "Si", "Si", "Si", "Si", "Si", "Si", "C", "C", "C", "C", "C", "C", "C", "C", "Si", "Si", "Si", "Si", "Si", "Si", "Si", "Si", "C", "C", "C", "C", "C", "C", "C", "C", "Si", "Si", "Si", "Si", "Si", "Si", "Si", "Si", "C", "C", "C", "C", "C", "C", "C", "C", "Mg", "Mg", "Mg", "La", "La", "La", "Si", "La", "Mg", "La", "Mg", "Mg", "La", "Mg", "Mg", "Mg", "La", "La", "La"], "cartesian_positions_angstrom": [[2.533, 4.36, -15.952], [-2.838, 8.378, -15.686], [0.467, 7.87, -15.733], [-1.63, 11.622, -15.688], [1.153, 1.501, -15.356], [-0.803, 4.686, -15.224], [1.484, 6.013, -12.912], [-0.232, 9.805, -12.904], [3.659, 2.944, -12.856], [-3.505, 10.326, -12.74], [0.237, 3.098, -12.71], [-1.655, 6.67, -12.723], [-0.909, 4.57, -12.345], [-1.387, 4.497, -10.501], [-0.015, 7.181, -10.489], [1.574, 4.35, -10.42], [-3.072, 7.126, -10.394], [-4.696, 9.724, -10.391], [0.03, 1.818, -10.353], [-3.102, 12.314, -10.348], [-1.654, 9.783, -10.348], [1.593, 6.228, -9.958], [3.114, 3.51, -9.802], [-0.029, 8.92, -9.796], [-1.514, 6.23, -9.785], [-4.659, 11.516, -9.715], [0.028, 3.565, -9.704], [-3.135, 8.868, -9.701], [-1.571, 11.517, -9.655], [1.553, 6.219, -7.964], [-1.529, 6.224, -7.9], [-0.012, 8.896, -7.89], [3.091, 3.536, -7.878], [0.012, 3.558, -7.849], [-4.628, 11.535, -7.836], [-3.097, 8.876, -7.836], [-1.548, 11.535, -7.806], [-3.075, 5.325, -7.301], [3.074, 5.327, -7.28], [0.018, 5.345, -7.279], [-1.538, 7.992, -7.255], [1.546, 2.664, -7.242], [4.607, 2.661, -7.214], [-3.093, 10.65, -7.212], [-0.007, 10.646, -7.212], [-4.615, 7.984, -5.333], [-3.084, 10.654, -5.33], [-3.075, 5.323, -5.377], [-1.535, 7.99, -5.356], [-1.545, 2.666, -5.366], [0.009, 5.339, -5.37], [-0.005, 0.001, -5.332], [1.542, 2.666, -5.347], [-1.54, 11.544, -4.711], [1.535, 0.891, -4.712], [0.004, 8.872, -4.722], [-3.074, 8.876, -4.714], [1.54, 6.22, -4.73], [-1.538, 6.212, -4.735], [3.074, 3.559, -4.718], [-0.002, 3.557, -4.736], [-1.538, 11.546, -2.831], [1.538, 0.888, -2.831], [0.0, 8.882, -2.831], [-3.077, 8.882, -2.831], [1.538, 6.217, -2.831], [-1.538, 6.217, -2.831], [3.077, 3.553, -2.831], [0.0, 3.553, -2.831], [-3.077, 12.434, -2.204], [0.0, 1.776, -2.204], [-1.538, 9.77, -2.204], [-4.615, 9.77, -2.204], [0.0, 7.105, -2.204], [-3.077, 7.105, -2.204], [1.538, 4.441, -2.204], [-1.538, 4.441, -2.204], [-3.077, 12.434, -0.317], [0.0, 1.776, -0.317], [-1.538, 9.77, -0.317], [-4.615, 9.77, -0.317], [0.0, 7.105, -0.317], [-3.077, 7.105, -0.317], [1.538, 4.441, -0.317], [-1.538, 4.441, -0.317], [-4.615, 7.993, 0.307], [-3.077, 10.658, 0.307], [-3.077, 5.329, 0.307], [-1.538, 7.993, 0.307], [-1.538, 2.664, 0.307], [0.0, 5.329, 0.307], [0.0, 0.0, 0.307], [1.538, 2.664, 0.307], [-4.615, 7.993, 2.2], [-3.077, 10.658, 2.2], [-3.077, 5.329, 2.2], [-1.538, 7.993, 2.2], [-1.538, 2.664, 2.2], [0.0, 5.329, 2.2], [0.0, 0.0, 2.2], [1.538, 2.664, 2.2], [-3.077, 12.434, 2.831], [0.0, 1.776, 2.831], [-1.538, 9.77, 2.831], [-4.615, 9.77, 2.831], [0.0, 7.105, 2.831], [-3.077, 7.105, 2.831], [1.538, 4.441, 2.831], [-1.538, 4.441, 2.831], [-3.076, 12.436, 4.717], [-0.001, 1.78, 4.72], [-1.533, 9.768, 4.718], [-4.612, 9.77, 4.718], [0.003, 7.103, 4.726], [-3.072, 7.104, 4.722], [1.535, 4.444, 4.725], [-1.538, 4.439, 4.726], [-1.535, 11.544, 5.334], [1.539, 0.89, 5.334], [0.006, 8.879, 5.348], [-3.07, 8.88, 5.34], [1.538, 6.219, 5.364], [-1.535, 6.214, 5.353], [3.074, 3.558, 5.339], [-0.002, 3.555, 5.353], [-1.54, 11.542, 7.22], [1.537, 0.892, 7.22], [3.067, 3.556, 7.228], [-3.067, 8.884, 7.229], [0.015, 8.882, 7.24], [-1.527, 6.213, 7.247], [0.001, 3.553, 7.251], [1.543, 6.22, 7.267], [4.605, 2.663, 7.813], [-3.078, 10.658, 7.834], [-4.603, 7.992, 7.837], [1.539, 2.664, 7.846], [-1.523, 7.988, 7.856], [3.079, 5.329, 7.88], [0.003, 5.329, 7.888], [-3.065, 5.341, 7.89], [4.58, 2.666, 9.691], [-4.601, 8.041, 9.723], [-3.127, 10.697, 9.732], [-1.528, 7.983, 9.744], [1.531, 2.621, 9.752], [3.091, 5.28, 9.793], [0.031, 5.297, 9.8], [-3.052, 5.34, 9.802], [1.497, 0.871, 10.356], [-1.531, 11.558, 10.346], [-3.058, 8.888, 10.373], [3.071, 3.517, 10.422], [-0.005, 8.904, 10.449], [0.03, 3.532, 10.44], [1.547, 6.232, 10.441], [-1.52, 6.222, 10.492], [-1.677, 9.909, 11.703], [0.005, 6.962, 12.008], [1.77, 3.433, 12.264], [-5.589, 10.571, 12.513], [-1.441, 3.94, 12.496], [-3.223, 7.31, 12.52], [-2.7, 10.438, 13.924], [0.767, 5.198, 15.36], [-0.471, 2.052, 15.255], [-1.134, 8.526, 15.45], [-4.548, 9.128, 15.591], [-2.48, 5.544, 15.517], [2.764, 1.745, 15.888], [-0.184, 6.83, 18.426], [-2.214, 10.362, 18.442], [1.735, 3.541, 18.602], [-3.541, 7.308, 18.322], [0.514, 0.322, 18.307], [-1.457, 3.742, 18.144]]}}, {"contact_face": "(100)", "contact_strains_percent": [-1.6, -5.3], "area_angstrom2": 73.8, "formula": "C75La20Mg15Si72", "electron_barrier_eV": 1.7, "hole_barrier_eV": 1.21, "interface_energy_J_per_m2": 1.24, "rough_electron_barrier_at_the_opposite_face_eV": 0.97, "k_mesh": [6, 2, 1], "largest_force_eV_per_angstrom": 0.1, "relaxation_settled": true, "thickest_mixed_layer_angstrom": 0.0, "contact_atoms": 35, "contact_atoms_over_3.6_angstrom_from_the_semiconductors": 22, "structure_from_the_learned_potential": {"lattice_angstrom": [[4.615, 2.664, 0.0], [-9.23, 10.658, 0.0], [-3.918, 3.484, 35.685]], "species": ["Mg", "Mg", "Mg", "Mg", "Mg", "La", "La", "La", "La", "C", "C", "C", "La", "Si", "Si", "Si", "Si", "C", "C", "C", "C", "C", "C", "C", "C", "C", "Si", "Si", "Si", "Si", "Si", "Si", "Si", "Si", "Si", "Si", "Si", "Si", "Si", "Si", "C", "C", "C", "C", "C", "C", "C", "C", "C", "Si", "Si", "Si", "Si", "Si", "Si", "Si", "Si", "Si", "C", "C", "C", "C", "C", "C", "C", "C", "C", "Si", "Si", "Si", "Si", "Si", "Si", "Si", "Si", "Si", "C", "C", "C", "C", "C", "C", "C", "C", "C", "Si", "Si", "Si", "Si", "Si", "Si", "Si", "Si", "Si", "C", "C", "C", "C", "C", "C", "C", "C", "C", "Si", "Si", "Si", "Si", "Si", "Si", "Si", "Si", "Si", "C", "C", "C", "C", "C", "C", "C", "C", "C", "Si", "Si", "Si", "Si", "Si", "Si", "Si", "Si", "Si", "C", "C", "C", "C", "C", "C", "C", "C", "C", "Si", "Si", "Si", "Si", "Si", "Si", "Si", "Si", "Si", "C", "C", "C", "C", "C", "C", "C", "C", "C", "La", "La", "La", "La", "La", "Mg", "Mg", "Mg", "Mg", "Mg", "La", "La", "La", "La", "La", "Mg", "Mg", "Mg", "Mg", "Mg", "La", "La", "La", "La", "La"], "cartesian_positions_angstrom": [[0.889, 3.128, -12.794], [-1.853, 8.105, -12.587], [-2.931, 4.312, -12.318], [4.373, 2.255, -12.794], [-5.68, 9.015, -12.352], [3.207, 4.595, -10.478], [-4.077, 6.932, -10.359], [-0.483, 5.506, -10.442], [-3.44, 10.561, -10.421], [-2.883, 3.927, -10.007], [3.916, 2.277, -9.457], [-5.849, 9.087, -10.007], [2.156, 0.736, -10.476], [-3.022, 3.637, -8.139], [3.206, 3.344, -7.836], [-6.072, 8.949, -8.132], [0.093, 3.523, -8.022], [-1.506, 2.591, -7.463], [0.006, 5.359, -7.441], [1.575, 2.689, -7.191], [-4.627, 7.999, -7.316], [-1.594, 8.007, -7.11], [-3.096, 10.736, -7.484], [-6.13, 10.675, -7.281], [-3.073, 5.297, -7.213], [0.046, 0.015, -6.972], [-3.045, 8.85, -7.939], [-1.636, 6.298, -7.863], [-4.673, 6.142, -7.724], [-4.72, 11.763, -7.898], [1.495, 0.893, -7.64], [-6.14, 10.652, -5.355], [-4.622, 7.996, -5.384], [-3.083, 10.676, -5.442], [-3.073, 5.311, -5.34], [-1.556, 7.997, -5.277], [-1.534, 2.65, -5.44], [0.001, 5.336, -5.444], [0.012, 0.001, -5.184], [1.542, 2.683, -5.309], [1.57, 0.902, -4.68], [-6.167, 8.874, -4.762], [-4.606, 11.522, -4.71], [-4.61, 6.223, -4.712], [-3.101, 8.908, -4.742], [1.542, 6.19, -4.768], [-1.529, 6.203, -4.724], [3.071, 3.574, -4.696], [-0.018, 3.561, -4.77], [1.538, 0.888, -2.831], [-6.153, 8.882, -2.831], [-4.615, 11.546, -2.831], [-4.615, 6.217, -2.831], [-3.077, 8.882, -2.831], [1.538, 6.217, -2.831], [-1.538, 6.217, -2.831], [3.077, 3.553, -2.831], [0.0, 3.553, -2.831], [0.0, 1.776, -2.204], [-7.692, 9.77, -2.204], [-6.153, 12.434, -2.204], [-1.538, 9.77, -2.204], [-4.615, 9.77, -2.204], [0.0, 7.105, -2.204], [-3.077, 7.105, -2.204], [1.538, 4.441, -2.204], [-1.538, 4.441, -2.204], [0.0, 1.776, -0.317], [-7.692, 9.77, -0.317], [-6.153, 12.434, -0.317], [-1.538, 9.77, -0.317], [-4.615, 9.77, -0.317], [0.0, 7.105, -0.317], [-3.077, 7.105, -0.317], [1.538, 4.441, -0.317], [-1.538, 4.441, -0.317], [-6.153, 10.658, 0.307], [-4.615, 7.993, 0.307], [-3.077, 10.658, 0.307], [-3.077, 5.329, 0.307], [-1.538, 7.993, 0.307], [-1.538, 2.664, 0.307], [0.0, 5.329, 0.307], [0.0, 0.0, 0.307], [1.538, 2.664, 0.307], [-6.153, 10.658, 2.2], [-4.615, 7.993, 2.2], [-3.077, 10.658, 2.2], [-3.077, 5.329, 2.2], [-1.538, 7.993, 2.2], [-1.538, 2.664, 2.2], [0.0, 5.329, 2.2], [0.0, 0.0, 2.2], [1.538, 2.664, 2.2], [0.0, 1.776, 2.831], [-7.692, 9.77, 2.831], [-6.153, 12.434, 2.831], [-1.538, 9.77, 2.831], [-4.615, 9.77, 2.831], [0.0, 7.105, 2.831], [-3.077, 7.105, 2.831], [1.538, 4.441, 2.831], [-1.538, 4.441, 2.831], [0.002, 1.775, 4.722], [-7.693, 9.765, 4.724], [-6.151, 12.431, 4.725], [-1.538, 9.77, 4.725], [-4.618, 9.768, 4.724], [0.001, 7.102, 4.725], [-3.075, 7.104, 4.723], [1.537, 4.44, 4.724], [-1.541, 4.437, 4.721], [1.54, 0.883, 5.344], [-6.156, 8.881, 5.354], [-4.615, 11.54, 5.354], [-4.612, 6.216, 5.346], [-3.079, 8.882, 5.344], [1.538, 6.214, 5.355], [-1.537, 6.21, 5.344], [3.078, 3.552, 5.346], [-0.004, 3.553, 5.344], [-7.687, 11.534, 7.235], [-3.082, 8.887, 7.235], [-1.535, 6.199, 7.237], [-0.01, 3.56, 7.236], [3.079, 3.554, 7.237], [-4.61, 6.214, 7.237], [-4.611, 11.532, 7.254], [-6.16, 8.886, 7.254], [1.538, 6.213, 7.256], [-1.543, 7.981, 7.814], [1.529, 2.661, 7.814], [-4.612, 13.311, 7.848], [-4.62, 7.997, 7.848], [-1.536, 2.663, 7.866], [-3.074, 5.326, 7.866], [0.001, 5.326, 7.874], [-6.154, 10.66, 7.879], [-3.072, 10.651, 7.88], [-1.573, 7.968, 9.689], [1.502, 2.642, 9.691], [4.586, 2.666, 9.743], [-4.626, 7.965, 9.745], [-3.09, 5.356, 9.785], [-1.518, 2.633, 9.785], [0.03, 5.344, 9.805], [-6.142, 10.694, 9.811], [-3.036, 10.644, 9.813], [-4.65, 6.214, 10.341], [3.059, 3.519, 10.344], [1.518, 0.92, 10.396], [-3.057, 8.843, 10.398], [-3.059, 3.558, 10.42], [0.014, 3.554, 10.425], [-1.527, 6.222, 10.424], [-4.585, 11.529, 10.433], [-6.149, 8.911, 10.437], [-1.655, 4.361, 12.328], [-4.524, 9.248, 12.404], [-8.088, 10.093, 12.388], [1.858, 3.216, 12.494], [-0.896, 7.987, 12.486], [-0.381, 1.84, 14.737], [-3.167, 6.687, 14.715], [-5.875, 11.568, 14.756], [-2.16, 10.428, 14.746], [0.59, 5.693, 14.728], [-1.722, 4.295, 16.774], [1.885, 3.298, 16.847], [-4.465, 9.064, 16.824], [-0.838, 8.052, 16.821], [-8.162, 10.189, 16.767], [0.517, 5.707, 18.923], [-0.336, 1.815, 18.837], [-2.242, 10.528, 18.825], [-3.074, 6.629, 18.939], [-5.845, 11.537, 18.86], [-1.678, 4.137, 20.949], [1.938, 3.21, 21.023], [-4.527, 9.141, 21.005], [-0.898, 8.209, 20.924], [-8.133, 10.204, 21.047]]}, "structure_relaxed_in_r2scan": {"lattice_angstrom": [[4.615, 2.664, 0.0], [-9.23, 10.658, 0.0], [-3.953, 3.498, 35.692]], "species": ["Mg", "Mg", "Mg", "Mg", "Mg", "La", "La", "La", "La", "C", "C", "C", "La", "Si", "Si", "Si", "Si", "C", "C", "C", "C", "C", "C", "C", "C", "C", "Si", "Si", "Si", "Si", "Si", "Si", "Si", "Si", "Si", "Si", "Si", "Si", "Si", "Si", "C", "C", "C", "C", "C", "C", "C", "C", "C", "Si", "Si", "Si", "Si", "Si", "Si", "Si", "Si", "Si", "C", "C", "C", "C", "C", "C", "C", "C", "C", "Si", "Si", "Si", "Si", "Si", "Si", "Si", "Si", "Si", "C", "C", "C", "C", "C", "C", "C", "C", "C", "Si", "Si", "Si", "Si", "Si", "Si", "Si", "Si", "Si", "C", "C", "C", "C", "C", "C", "C", "C", "C", "Si", "Si", "Si", "Si", "Si", "Si", "Si", "Si", "Si", "C", "C", "C", "C", "C", "C", "C", "C", "C", "Si", "Si", "Si", "Si", "Si", "Si", "Si", "Si", "Si", "C", "C", "C", "C", "C", "C", "C", "C", "C", "Si", "Si", "Si", "Si", "Si", "Si", "Si", "Si", "Si", "C", "C", "C", "C", "C", "C", "C", "C", "C", "La", "La", "La", "La", "La", "Mg", "Mg", "Mg", "Mg", "Mg", "La", "La", "La", "La", "La", "Mg", "Mg", "Mg", "Mg", "Mg", "La", "La", "La", "La", "La"], "cartesian_positions_angstrom": [[0.95, 3.135, -12.842], [-1.807, 8.126, -12.568], [-2.918, 4.284, -12.318], [4.368, 2.284, -12.788], [-5.615, 8.92, -12.342], [3.274, 4.598, -10.47], [-3.915, 6.952, -10.221], [-0.435, 5.448, -10.425], [-3.432, 10.597, -10.42], [-2.855, 3.839, -9.976], [3.866, 2.227, -9.449], [-5.862, 9.087, -9.968], [2.169, 0.69, -10.508], [-3.016, 3.617, -8.11], [3.189, 3.354, -7.808], [-6.076, 8.958, -8.095], [0.094, 3.517, -7.999], [-1.502, 2.598, -7.43], [-0.003, 5.352, -7.426], [1.574, 2.677, -7.187], [-4.631, 7.99, -7.3], [-1.613, 7.999, -7.13], [-3.108, 10.733, -7.468], [-6.142, 10.675, -7.251], [-3.091, 5.306, -7.233], [0.05, 0.022, -6.985], [-3.063, 8.865, -7.95], [-1.634, 6.295, -7.897], [-4.704, 6.142, -7.695], [-4.734, 11.75, -7.87], [1.49, 0.895, -7.725], [-6.146, 10.655, -5.354], [-4.622, 7.998, -5.379], [-3.088, 10.68, -5.434], [-3.076, 5.316, -5.348], [-1.565, 7.992, -5.287], [-1.53, 2.645, -5.427], [-0.001, 5.332, -5.443], [0.015, 0.004, -5.201], [1.543, 2.677, -5.316], [1.566, 0.901, -4.676], [-6.165, 8.875, -4.755], [-4.608, 11.528, -4.704], [-4.615, 6.221, -4.715], [-3.099, 8.906, -4.736], [1.541, 6.196, -4.772], [-1.533, 6.204, -4.724], [3.074, 3.569, -4.691], [-0.015, 3.561, -4.761], [1.538, 0.888, -2.831], [-6.153, 8.882, -2.831], [-4.615, 11.546, -2.831], [-4.615, 6.217, -2.831], [-3.077, 8.882, -2.831], [1.538, 6.217, -2.831], [-1.538, 6.217, -2.831], [3.077, 3.553, -2.831], [0.0, 3.553, -2.831], [0.0, 1.776, -2.204], [-7.692, 9.77, -2.204], [-6.153, 12.434, -2.204], [-1.538, 9.77, -2.204], [-4.615, 9.77, -2.204], [0.0, 7.105, -2.204], [-3.077, 7.105, -2.204], [1.538, 4.441, -2.204], [-1.538, 4.441, -2.204], [0.0, 1.776, -0.317], [-7.692, 9.77, -0.317], [-6.153, 12.434, -0.317], [-1.538, 9.77, -0.317], [-4.615, 9.77, -0.317], [0.0, 7.105, -0.317], [-3.077, 7.105, -0.317], [1.538, 4.441, -0.317], [-1.538, 4.441, -0.317], [-6.153, 10.658, 0.307], [-4.615, 7.993, 0.307], [-3.077, 10.658, 0.307], [-3.077, 5.329, 0.307], [-1.538, 7.993, 0.307], [-1.538, 2.664, 0.307], [0.0, 5.329, 0.307], [0.0, 0.0, 0.307], [1.538, 2.664, 0.307], [-6.153, 10.658, 2.2], [-4.615, 7.993, 2.2], [-3.077, 10.658, 2.2], [-3.077, 5.329, 2.2], [-1.538, 7.993, 2.2], [-1.538, 2.664, 2.2], [0.0, 5.329, 2.2], [0.0, 0.0, 2.2], [1.538, 2.664, 2.2], [0.0, 1.776, 2.831], [-7.692, 9.77, 2.831], [-6.153, 12.434, 2.831], [-1.538, 9.77, 2.831], [-4.615, 9.77, 2.831], [0.0, 7.105, 2.831], [-3.077, 7.105, 2.831], [1.538, 4.441, 2.831], [-1.538, 4.441, 2.831], [0.001, 1.777, 4.72], [-7.692, 9.767, 4.72], [-6.152, 12.433, 4.722], [-1.538, 9.771, 4.722], [-4.617, 9.769, 4.72], [0.001, 7.103, 4.724], [-3.075, 7.104, 4.721], [1.537, 4.441, 4.723], [-1.542, 4.438, 4.72], [1.539, 0.885, 5.339], [-6.155, 8.882, 5.346], [-4.614, 11.543, 5.346], [-4.613, 6.217, 5.343], [-3.078, 8.882, 5.339], [1.537, 6.215, 5.352], [-1.538, 6.212, 5.341], [3.079, 3.554, 5.343], [-0.004, 3.554, 5.341], [-7.688, 11.537, 7.228], [-3.081, 8.887, 7.228], [-1.536, 6.201, 7.233], [-0.01, 3.56, 7.233], [3.08, 3.554, 7.234], [-4.61, 6.216, 7.234], [-4.61, 11.536, 7.242], [-6.158, 8.888, 7.242], [1.537, 6.215, 7.253], [-1.541, 7.982, 7.815], [1.529, 2.665, 7.815], [-4.608, 13.312, 7.844], [-4.619, 8.002, 7.844], [-1.536, 2.665, 7.864], [-3.073, 5.327, 7.865], [-0.001, 5.326, 7.872], [-6.152, 10.662, 7.864], [-3.07, 10.654, 7.866], [-1.574, 7.975, 9.683], [1.509, 2.64, 9.684], [4.579, 2.668, 9.738], [-4.628, 7.959, 9.738], [-3.099, 5.36, 9.782], [-1.521, 2.625, 9.78], [0.023, 5.34, 9.797], [-6.144, 10.692, 9.786], [-3.041, 10.643, 9.788], [-4.654, 6.219, 10.346], [3.06, 3.515, 10.35], [1.52, 0.919, 10.393], [-3.057, 8.846, 10.397], [-3.069, 3.554, 10.422], [0.014, 3.547, 10.437], [-1.533, 6.227, 10.438], [-4.589, 11.524, 10.43], [-6.156, 8.911, 10.431], [-1.664, 4.355, 12.286], [-4.536, 9.281, 12.355], [-8.054, 10.071, 12.336], [1.836, 3.241, 12.472], [-0.899, 7.972, 12.462], [-0.371, 1.829, 14.797], [-3.137, 6.665, 14.805], [-5.859, 11.595, 14.827], [-2.163, 10.435, 14.818], [0.562, 5.713, 14.825], [-1.702, 4.259, 16.888], [1.865, 3.305, 16.925], [-4.463, 9.061, 16.904], [-0.843, 8.08, 16.937], [-8.134, 10.2, 16.85], [0.509, 5.729, 18.994], [-0.338, 1.785, 18.916], [-2.259, 10.528, 18.898], [-3.049, 6.621, 19.007], [-5.825, 11.566, 18.924], [-1.658, 4.123, 21.021], [1.904, 3.245, 21.017], [-4.533, 9.115, 20.999], [-0.871, 8.214, 20.962], [-8.104, 10.208, 21.087]]}}], "notes_on_the_results": {"notes": ["in 1 of its 2 cells the two crystals have mixed, so the interface isn't abrupt: the barrier there is that of the mixed layer found, and not of the contact's own crystal and face, and the interface energy includes the heat of that reaction, as far as this thin cell and short search let it go", "the search could add or remove atoms at the chemical potentials given, as if from a reservoir, and the interface energy includes what that gained; had the two crystals been their only source, with pure elements left over, the same cells would give 1.20 J/m², or less if those elements reacted in turn"]}, "run_times": ["structure search with the learned potential PET-MAD, 3 runs (63 to 182 atoms): 273 to 1,043 s each on 16 vCPUs (AMD EPYC).", "r²SCAN relaxation in our DFT code, 2 runs (176 to 182 atoms): 369 to 660 s each on 16 vCPUs (Intel Xeon).", "r²SCAN single point in our DFT code (176 atoms): 363 s on 16 vCPUs (Intel Xeon).", "r²SCAN single point in our DFT code (182 atoms): 214 s on 16 vCPUs (Intel Xeon)."]}